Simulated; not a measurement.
{"formula": "CrPt12Sn3", "space_group": "P4/mmm", "property": "relaxed structure and formation energy", "method": {"name": "r²SCAN", "program": "our DFT code", "known_error": "On magnetic metals in our tests, it missed measured formation enthalpies by 0.08 eV per atom and volumes by 2% on average. Its competing phases and elements may have used any of our builds. Put on one zero, their energies agreed within 0.13 meV per atom in nine of ten, but about one magnetic run in fifty ended in another state."}, "notes": ["A learned potential took the relaxation's first steps, and DFT finished it. No distortion of lower symmetry was looked for, except any that an order of spins or orbitals brings, so the crystal may be unstable against one.", "The values with spin–orbit coupling rest on a further run, with no atom moved and the spins started along c. All the others leave it out. In our tests on six compounds, our DFT code and VASP differed by 0.01 eV per atom on average in the coupling's effect on the formation energy.", "The hull is built from a list of measured and predicted phases of these elements, in the same method. Most of those were relaxed by a learned potential and then loosely by DFT, which in a few left the potential's cell as it was.", "In our tests the cohesive energies of 22 transition metals missed by 0.4 eV per atom on average, and a compound carries its elements' errors in proportion.", "The states at the Fermi level are averaged over about 0.1 eV.", "A label such as Pt1 counts that element's sites, in the structure's order.", "Our list of phases has no other structure of this formula, so none was compared.", "r²SCAN puts the magnetic metals Cr, Fe and Co too low in energy beside many of their compounds, so one that has been made can seem unstable, most of all where that element is among its competing phases. In our tests, the formation energies of CoSb, Co₂P, Zr₂Co, HfCo₂, FeGe, FeSi and Cr₃Si lay about 0.1 to 0.2 eV per atom above measured ones, but those of Pt's alloys with Cr or Fe (CrPt₃, FePt, FePt₃ and Fe₃Pt) lay about as far below. r²SCAN puts grey tin, the reference for Sn, about 0.1 eV per atom too far below white tin, the metal (against the real difference in Mehl et al., arXiv:2010.07168). So a metal's formation energy can be about 0.1 eV too high for each Sn atom, as our fit to measured intermetallics also finds, with a wide scatter. That changes its energy above the hull only where elemental Sn is a competing phase.", "r²SCAN can give a metal moments that are too large, or that the real one lacks, and can choose the wrong order."], "caution": "Some of these results are doubtful; see the notes after them.", "values": {"formation_energy_eV_per_atom": -0.362, "energy_above_hull_meV_per_atom": 16, "cohesive_energy_eV_per_atom": 5.45, "band_gap_eV": 0.0, "states_at_fermi_level_per_eV_per_atom": 0.76, "unenhanced_sommerfeld_coefficient_mJ_per_K2_per_mol_of_atoms": 1.79, "density_g_per_cm3": 17.89, "volume_Å3_per_atom": 15.95, "magnetic_order": "ferromagnetic", "kind_of_order_is_decided_in_this_method": false, "net_moment_μB_per_formula_unit": 3.25, "formation_energy_with_spin_orbit_eV_per_atom": -0.329, "band_gap_with_spin_orbit_eV": 0.0, "states_at_fermi_level_with_spin_orbit_per_eV_per_atom": 0.71, "dimensions_of_bonding": 3, "is_polar": false, "nearest_neighbours_Å": {"Cr–Pt": 2.76, "Pt–Pt": 2.76, "Pt–Sn": 2.82}, "neighbours": {"Cr": "12 Pt (8 at 2.76 and 4 at 2.82 Å) [cuboctahedron]", "Pt1": "8 Pt at 2.76 Å and 4 Cr at 2.82 Å [cuboctahedron]", "Pt2 and Pt3": "4 Sn at 2.82 Å and 8 Pt at 2.84 to 2.86 Å [cuboctahedron]", "Pt4": "2 Cr at 2.76 Å, 8 Pt (2 at 2.76, 4 at 2.82 and 2 at 2.86 Å) and 2 Sn at 2.82 Å [cuboctahedron]", "Pt5": "8 Pt (4 at 2.82, 2 at 2.84 and 2 at 2.85 Å) and 4 Sn (2 at 2.85 and 2 at 2.87 Å) [cuboctahedron]", "Sn1 and Sn2": "12 Pt at 2.82 to 2.87 Å [cuboctahedron]"}, "shortest_distances_of_other_pairs_Å": {"Cr–Sn": 3.9, "Cr–Cr": 3.99, "Sn–Sn": 3.99}, "lowest_mixture_of_other_formulas": [{"formula": "Pt3Sn", "space_group": "Pm-3m", "share_of_atoms": 0.75, "formation_energy_eV_per_atom": -0.393, "structure_is_from": "the Materials Project"}, {"formula": "CrPt3", "space_group": "Pm-3m", "share_of_atoms": 0.25, "formation_energy_eV_per_atom": -0.334, "structure_is_from": "the Materials Project"}], "energy_above_that_mixture_meV_per_atom": 16}, "structure": {"cell": {"a": 3.993, "c": 16.002}, "sites": [["Cr", "1a", 0, 0, 0], ["Pt", "1c", 0.5, 0.5, 0], ["Pt", "1d", 0.5, 0.5, 0.5], ["Pt", "2h", 0.5, 0.5, 0.2472], ["Pt", "4i", 0, 0.5, 0.1189], ["Pt", "4i", 0, 0.5, 0.373], ["Sn", "1b", 0, 0, 0.5], ["Sn", "2g", 0, 0, 0.2438]], "relaxed_in": "r²SCAN", "before_relaxation": {"source": "a calculated one from the Alexandria database", "space_group": "P4/mmm", "cell": {"a": 4.022, "c": 16.13}, "sites": [["Cr", "1a", 0, 0, 0], ["Pt", "1c", 0.5, 0.5, 0], ["Pt", "1d", 0.5, 0.5, 0.5], ["Pt", "2h", 0.5, 0.5, 0.2463], ["Pt", "4i", 0, 0.5, 0.1178], ["Pt", "4i", 0, 0.5, 0.3727], ["Sn", "1b", 0, 0, 0.5], ["Sn", "2g", 0, 0, 0.244]]}}, "notes_on_the_results": {"notes": ["Another state ties with parallel spins, which are shown by convention.", "The formation energy is relative to antiferromagnetic bcc Cr, fcc Pt and grey Sn.", "The magnetic order is undecided, since the lowest states are too close to rank with confidence."]}, "run_times": {"relaxation_and_ground_state": ["The learned potential PET-OMat, first guess at the structure, which DFT may not use (16 atoms): 7 s on 4 vCPUs (AMD EPYC).", "Our DFT code, r²SCAN single point (16 atoms, 32 k-points, spin-polarised): 22 s on 4 vCPUs (Intel Xeon).", "Our DFT code, r²SCAN single point, 12 runs (spin-polarised): from 12 s (16 atoms, 200 k-points, light settings) to 3.0 min (64 atoms, 64 k-points, light settings) on 16 vCPUs (Intel Xeon), summing to 14 min.", "Our DFT code, r²SCAN relaxation (16 atoms, 243 k-points, spin-polarised, 5 steps): 31 s on 16 vCPUs (Intel Xeon).", "Our DFT code, r²SCAN single point with band energies (16 atoms, 1,152 k-points, bands at 111 k-points, spin-polarised): 2.1 min on 16 vCPUs (Intel Xeon).", "Our DFT code, r²SCAN single point with density of states (16 atoms, 98 k-points, 784-point k-mesh for the density of states, spin-polarised): 38 s on 16 vCPUs (Intel Xeon).", "Our DFT code, r²SCAN+SOC single point with density of states (16 atoms, 98 k-points, 784-point k-mesh for the density of states): 2.0 min on 16 vCPUs (Intel Xeon).", "Together these used 5.1 vCPU-hours."]}}